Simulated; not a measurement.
{"molecule": "CrO2Et2", "what": "The cross section and rate for the ionisation of diethyldioxochromium by electrons, with its polarisability, in the gas", "formula": "C4H10CrO2", "ligands": {"Et": "ethyl"}, "about": "Each species is calculated as one molecule in vacuum, in its lowest form found. Molecules are chosen to fill series, and some have never been made.", "series": ["The ions of CrO2X2, in the gas"], "method": {"structure": "The lowest form found of the neutral, a singlet, from starts that the learned potential OrbMol-v2 proposed. It was relaxed in ωB97X-D3(BJ), in PySCF.", "cross_section": "The binary-encounter-Bethe (BEB) model of Kim and Rudd (Phys. Rev. A 50, 3954), a formula with no fitted constant, on the binding and kinetic energies of Hartree–Fock orbitals from PySCF 2.15.1. Those are in def2-TZVP. The level with the largest share (51%) of the orbital that ωB97X-D3(BJ)'s ion lacks is moved to ωB97M-V's vertical ionisation energy, as is any that lies above that, and the others keep Hartree–Fock's energies, which are often too deep. The rates depend strongly on those levels, so they're rougher than the peak. It's the total over all the ions that a collision gives, but leaves out excitation followed by autoionisation. Orbitals of like energies are listed together. Atoms beyond Ne have that basis uncontracted, and SBKJC core potentials, after Huo and Kim (Chem. Phys. Lett. 319, 576). Ionisation from those cores is left out.", "on_G₀W₀'s_levels": "The same sum, on ωB97X-D3(BJ)'s orbitals in that basis, with their binding energies from PySCF's G₀W₀ (density-fitted, by analytic continuation), and with no level moved. Each estimates a band of the photoelectron spectrum, without spin–orbit coupling, though beyond about 20 eV a real band often breaks up into satellites. Levels that DFT puts deeper than 40 eV only keep DFT's energies, and are marked so. A level's make-up is Löwdin's, in the free atoms' orbitals.", "dipole_and_polarisability": "ωB97M-V without its VV10 term, in PySCF, with all electrons in x2c-TZVPPall and diffuse functions. The polarisability is the electronic part alone, from the dipole in small static fields."}, "checks_against_measurements": ["On 1 measured peak cross section of a transition metal's compound, BEB on Hartree–Fock's levels is off by 0.30 Å² (2.0%), but that is too few to judge. BEB on G₀W₀'s levels is off by 9.7%.", "The rates, and the cross sections away from the peak, aren't checked.", "On 23 measured first photoelectron bands of transition metals' compounds (mostly closed shells), G₀W₀ is off by a mean of 0.25 eV (2.6%) and at most 0.7 eV, which passes the limit of 5% that was set beforehand. Their deeper levels aren't checked.", "On 16 measured polarisabilities (of hydrides, halides, three metallocenes and OsO4), ωB97M-V is off by a mean of 0.31 Å³ (3.6%), which passes the limit of 6% that was set beforehand, as do its trends. It had no case like this one, so this counts as unchecked."], "doubts": ["Some of these results are doubtful; see the notes after them."], "vertical_ionisation_energy_eV": {"ωB97M-V": 10.21, "PBE0-D3(BJ)": 9.94, "r²SCAN-D4": 9.68, "B2GP-PLYP-D3(BJ)": 12.99, "CCSD(T)": 10.53}, "Hartree–Fock_orbitals_[binding_eV,kinetic_eV,electrons]": [[11.5, 42.9, 2], [11.7, 55.0, 2, "moved to the ionisation energy"], [12.5, 62.7, 2], [13.7, 48.7, 2], [13.9, 70.1, 2], [14.2, 32.1, 2], [14.2, 54.7, 2], [14.3, 46.0, 2], [15.1, 32.0, 2], [15.3, 61.7, 2], [15.8, 82.7, 2], [16.0, 46.3, 2], [16.1, 27.7, 2], [16.5, 58.9, 2], [17.4, 28.2, 4], [23.3, 35.2, 4], [28.3, 35.7, 4], [33.7, 85.6, 4], [66.4, 84.6, 6], [101.8, 46.6, 2], [306.2, 435.9, 8], [559.9, 794.7, 4]], "BEB_cross_section_Å²": {"12 eV": 0.196, "15 eV": 1.04, "20 eV": 4.2, "30 eV": 9.38, "50 eV": 14.3, "70 eV": 15.7, "100 eV": 15.8, "200 eV": 13.3, "500 eV": 8.12, "1000 eV": 5.01}, "its_peak": {"eV": 86, "Å²": 15.9}, "BEB_rate_coefficient_for_Maxwellian_electrons_m³_per_s": {"kT = 2 eV": {"value": 1.7e-16, "with_the_methods'_highest_and_lowest_ionisation_energies": [9e-17, 2e-16]}, "kT = 3 eV": {"value": 1.8e-15, "with_the_methods'_highest_and_lowest_ionisation_energies": [1.2e-15, 2e-15]}, "kT = 5 eV": {"value": 1.5e-14, "with_the_methods'_highest_and_lowest_ionisation_energies": [1.2e-14, 1.5e-14]}, "kT = 10 eV": {"value": 9.1e-14, "with_the_methods'_highest_and_lowest_ionisation_energies": [8.1e-14, 9.3e-14]}}, "on_G₀W₀'s_levels": {"G₀W₀_levels_[binding_eV,kinetic_eV,electrons,make-up]": [[10.3, 58.7, 2, "44% C 2p, 27% O 2p"], [10.6, 45.5, 2, "56% C 2p"], [10.9, 65.6, 2, "95% O 2p"], [12.4, 74.6, 2, "68% O 2p"], [12.5, 61.1, 2, "40% O 2p, 26% C 2p"], [12.7, 36.8, 2, "42% C 2p, 40% H 1s"], [13.1, 35.1, 2, "46% C 2p, 40% H 1s"], [13.1, 65.3, 2, "44% O 2p, 26% Cr 3d"], [13.4, 53.7, 2, "54% C 2p, 20% Cr 3d"], [13.7, 84.8, 2, "52% O 2p, 26% Cr 3d"], [13.8, 34.5, 2, "69% C 2p, 20% H 1s"], [14.1, 67.0, 2, "49% O 2p, 27% Cr 3d"], [14.8, 27.2, 2, "66% C 2p, 27% H 1s"], [14.8, 44.4, 2, "50% C 2p"], [15.9, 30.2, 4, "57% C 2p, 26% H 1s"], [20.5, 35.8, 4, "38% C 2s, 36% H 1s"], [24.3, 36.5, 4, "62% C 2s, 29% H 1s"], [28.0, 87.6, 4, "84% O 2s"], [56.3, 83.4, 6, "97% Cr 3p", "DFT's"], [86.4, 45.8, 2, "95% Cr 3s", "DFT's"], [279.9, 435.5, 8, "99% C 1s", "DFT's"], [523.6, 793.9, 4, "100% O 1s", "DFT's"]], "BEB_cross_section_Å²": {"12 eV": 0.346, "15 eV": 1.94, "20 eV": 5.94, "30 eV": 11.9, "50 eV": 17.1, "70 eV": 18.5, "100 eV": 18.4, "200 eV": 15.2, "500 eV": 9.23, "1000 eV": 5.68}, "its_peak": {"eV": 82, "Å²": 18.6}, "BEB_rate_coefficient_for_Maxwellian_electrons_m³_per_s": {"kT = 2 eV": 2.9e-16, "kT = 3 eV": 2.8e-15, "kT = 5 eV": 2.1e-14, "kT = 10 eV": 1.2e-13}, "agreement": "Its first level, at 10.32 eV, is 1% above ωB97M-V's vertical ionisation energy. Its peak is 17% above that on Hartree–Fock's levels, and its rate at kT = 3 eV is 54% above theirs."}, "in_ωB97M-V": {"dipole_moment_D": 3.23, "mean_polarisability_Å³": 14.4}, "atoms_in_ωB97X-D3(BJ)_Å": "Cr 0.000 0.000 0.000; O 0.728 -1.365 -0.009; O -1.337 -0.020 -0.778; C -1.305 -0.560 2.598; C -0.412 0.433 1.867; H -0.841 -1.557 2.627; H -2.280 -0.655 2.096; H -1.487 -0.239 3.637; H -0.867 1.438 1.796; H 0.589 0.519 2.327; C 1.556 0.986 -2.320; C 1.177 1.298 -0.879; H 2.085 0.024 -2.387; H 2.216 1.767 -2.734; H 0.661 0.926 -2.958; H 0.619 2.248 -0.784; H 2.055 1.325 -0.208", "notes_on_the_results": {"doubts": ["The double hybrid lies 2.78 eV outside the other functionals' range for the vertical ionisation energy. Either side may be wrong, as where one determinant describes a species badly.", "In the reference determinant of CCSD(T), CrO2Et2⁺ at the neutral's structure is a mixture of spins (⟨S²⟩ is 1.46, against 0.75 for a pure doublet), which makes CCSD(T) and B2GP-PLYP-D3(BJ) less sure.", "In B2GP-PLYP-D3(BJ), CrO2Et2⁺ at the neutral's structure slid away from the electronic state that it started in."]}, "run_times": ["ωB97X-D3(BJ) relaxations of a neutral species, with its vibrations, and its single points in four functionals and with spin–orbit coupling, and its ions at that structure, its Hartree–Fock orbitals and its dipole in small fields, in PySCF (17 atoms): 823 s on 8 vCPUs (Intel Xeon).", "ωB97X-D3(BJ) single points of a neutral and its cation, with the neutral's Hartree–Fock orbitals and G0W0 levels, in PySCF (17 atoms): 173 s on 8 vCPUs (AMD EPYC)."]}